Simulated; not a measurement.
{"formula": "WSe2", "space_group": "P6_3/mmc", "property": "point defect", "of": {"defect": "O on Se's site"}, "method": {"name": "r²SCAN+rVV10 supercell at one k-point, searched from several starting structures in PBEsol, corrected for its size, and set against HSE06's band edges, with the energies of the states that are stable or nearly so from a larger supercell of 114 atoms", "program": "VASP 6.6.1, with our DFT code for the band edges and the permittivity, and pydefect 0.10.1 for the correction", "known_error": "This sort of defect wasn't checked systematically, but donors' levels deeper than 0.1 eV were 0.4 eV from measured ones on average, and anion vacancies' 0.6 eV; formation energies were 0.5 eV off for Schottky and Frenkel pairs, nearly all in halides, and a like calculation of neutral oxygen vacancies was 0.8 eV off; those tests had no larger supercell."}, "notes": ["Charges from +2 to −2 were calculated, in a supercell of 54 atoms whose images lie 9.9 Å apart. There, at one mean-value k-point, away from Γ, VASP relaxed 14 defect structures with PBEsol, and then, with r²SCAN+rVV10, the best at each charge that the defect held. A relaxation stops, often at its first step in the second functional, once it is predicted to gain under 4 meV more in the first or 8 meV in the second, and that gain is counted. One that runs out of steps may have up to 50 meV left. The size correction (after Kumagai and Oba) uses a static permittivity of 6.4 to 14.6 by axis.", "O₂ is taken as no richer than at 1000 K and 1 bar, and all else is at 0 K.", "An electron that might trap itself beside it wasn't sought. Only the nearest neighbours are listed, so longer bonds may be left out.", "The remaining notes are on the crystal's structure and ground state.", "The gap in r²SCAN+rVV10 is typically 20 to 30% too narrow, by our tests."], "structure": {"cell": {"a": 3.3, "c": 13.149}, "sites": [["W", "2c", "1/3", "2/3", 0.25], ["Se", "4f", "1/3", "2/3", 0.6233]], "relaxed_in": "r²SCAN+rVV10", "starting_structure": "a measured one from the Crystallography Open Database"}, "values": {"host_band_gap_eV": 1.5, "stable_charges": [0], "transition_levels": [], "formation_energy_with_fermi_level_at_valence_band_top_eV": {"0": 0.67}, "formation_energy_with_fermi_level_in_mid_gap_eV": 0.67, "growth_for_these_energies": {"favours_the_defect": "most", "chemical_potentials_from_elements_at_0_K_eV": {"O": -3.22, "Se": -0.92}, "in_equilibrium_with": ["solid WO₂ from the Materials Project"]}}, "ground_state": {"method": "r²SCAN+rVV10", "program": "our DFT code", "energy_above_hull_meV_per_atom": 0, "magnetic_order": "none"}, "notes_on_the_results": {"notes": ["Aligned by the mean electrostatic potential, HSE06's valence-band top lies 0.18 eV below r²SCAN+rVV10's, and its conduction-band bottom 0.20 eV above r²SCAN+rVV10's, whose gap is 1.12 eV with the supercell's settings. These values leave out spin–orbit coupling, which narrows the ground state's gap by 0.08 eV. Unless it is said below, a deep level stays put while those edges move, so its depth changes by that edge's shift.", "With r²SCAN+rVV10, VASP also relaxed the states that are stable or nearly so in a larger supercell, of 114 atoms whose images lie 14.4 Å apart, and corrected them likewise. That changed their energies by −0.05 eV at 0. The results include those changes, while the structures and any other state's energy are the first cell's. Counting from the valence-band top, the first cell alone gave no level in the gap.", "The defect is neutral at every Fermi level, with no level in the gap.", "At a charge of 0, it has 3 W at 2.08 Å, where Se had 3 W at 2.53 Å, and lies 0.6 Å off the site."]}, "run_times": {"this_property": ["Our DFT code, r²SCAN single point, 2 runs (6 atoms): 4 s (363 k-points) and 6 s (98 k-points) on 4 vCPUs.", "Our DFT code, r²SCAN single point with band energies, 3 runs (6 atoms): from 4 s (98 k-points, bands at 27 k-points) to 15 s (243 k-points, bands at 4 k-points) on 4 vCPUs, summing to 28 s.", "Our DFT code, HSE06 single point with band energies (6 atoms, 128 k-points, bands at 3 k-points): 21 s on 16 vCPUs (AMD EPYC).", "Our DFT code, r²SCAN DFPT Γ-point phonons, permittivity and Born charges with their ground state (6 atoms, 128 k-points, 128-point k-mesh for the density and further k-points of its own for the field's response): 44 s on 4 vCPUs (AMD EPYC 9R45).", "pydefect, finite-size charge corrections, 13 runs: 2 s each on 4 vCPUs, summing to 26 s.", "Its runs, timed or not, include those on the perfect crystal, and any on an element, but not those behind its hull of competing phases."]}}